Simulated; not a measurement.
{"formula": "Nb6VSn", "space_group": "Cmmm", "property": "electric field gradients and quadrupole couplings", "method": {"name": "r²SCAN", "program": "dft", "known_error": "In our tests on 74 crystals, 83 quadrupole couplings of various elements lay typically 10% from the measured ones, and within 25% four times in five, though small ones can be far off."}, "notes": ["The gradients are for atoms at rest. Vzz is the tensor's principal value of largest size. A coupling is the size of eQVzz/h, for the isotope's tabulated quadrupole moment Q (Stone, IAEA, INDC(NDS)-0833, 2021). A site's number counts its element's sites in the structure's order.", "Spin–orbit coupling is left out, which can move the gradients at and beside Sn. In our tests it moved some heavy elements' by next to nothing, and Bi's in Bi₂Se₃ by over half."], "caution": "Some of these results are doubtful; see the notes after them.", "structure": {"cell": {"a": 6.759, "b": 9.277, "c": 4.548}, "sites": [["Nb", "4e", 0.25, 0.25, 0], ["Nb", "4h", 0.2171, 0, 0.5], ["Nb", "4j", 0, 0.2602, 0.5], ["V", "2a", 0, 0, 0], ["Sn", "2b", 0.5, 0, 0]], "relaxed_in": "r²SCAN", "starting_structure": "a calculated one from the Alexandria database"}, "values": {"sites": {"Nb1": {"Vzz_1e21_V_per_m2": 2.75, "asymmetry": 0.2, "Vzz_axis": "towards a neighbouring Sn", "isotope": "93Nb", "quadrupole_coupling_size_MHz": 21.3, "highest_NQR_line_MHz": 3.54}, "Nb2": {"Vzz_1e21_V_per_m2": -3.55, "asymmetry": 0.26, "Vzz_axis": "along b", "isotope": "93Nb", "quadrupole_coupling_size_MHz": 27.5, "highest_NQR_line_MHz": 4.55}, "Nb3": {"Vzz_1e21_V_per_m2": -3.48, "asymmetry": 0.37, "Vzz_axis": "along a", "isotope": "93Nb", "quadrupole_coupling_size_MHz": 26.9, "highest_NQR_line_MHz": 4.44}, "V": {"Vzz_1e21_V_per_m2": 4.86, "asymmetry": 0.59, "isotope": "51V", "quadrupole_coupling_size_MHz": 6.11, "highest_NQR_line_MHz": 1.26}, "Sn": {"Vzz_1e21_V_per_m2": -8.17, "asymmetry": 0.17}}}, "ground_state": {"method": "r²SCAN", "program": "dft", "energy_above_hull_meV_per_atom": 62, "magnetic_order": "none"}, "notes_on_the_results": {"notes": ["By Löwdin's projections, Nb1's d orbitals hold 4.40 electrons, and dxy + dx²−y² − (dxz + dyz)/2 − dz² is +0.12, with z along the axis of Vzz; Nb2's d orbitals hold 4.36 electrons, and dxy + dx²−y² − (dxz + dyz)/2 − dz² is −0.02, with z along the axis of Vzz; Nb3's d orbitals hold 4.39 electrons, and dxy + dx²−y² − (dxz + dyz)/2 − dz² is −0.05, with z along the axis of Vzz. These counts move charge from anions to cations, so they compare only between sites with like neighbours, and to about 0.03 electron. A positive imbalance makes Vzz more positive, but uneven p orbitals, which aren't counted, often outweigh it.", "At V and Sn, a coarser mesh of k-points may change the gradient by up to a quarter, or by 0.04 × 10²¹ V/m² where it is small."]}, "run_times": {"this_property": ["r²SCAN single point with electric field gradients, 2 runs (8 atoms): 13 s (1,344 k-points) and 33 s (2,592 k-points) on 16 vCPUs (Intel Xeon).", "r²SCAN single point (8 atoms, 648 k-points): 51 s on 4 vCPUs (Intel Xeon).", "Together these used 16 vCPU-minutes."]}}